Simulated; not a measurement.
{"material": "Pm-3n V₃Sb(100) on I4/mcm CuAl₂(101)", "family": "joints between two conductors", "design": {"substrate": "CuAl2", "film": "V3Sb", "fit": 1}, "method": "One abrupt interface between two stoichiometric slabs in vacuum, at 0 K, with the film strained to the substrate. Indices are on the axes of each space group's standard setting. Each crystal was relaxed beforehand in r²SCAN+rVV10 in VASP. The learned potential PET-MAD ranked its faces and endings, and with D3 chose the arrangement, and but for magnetic metals and some other magnets set the film's thinning and inner displacements and each slab's far face, which DFT holds as they are. r²SCAN+rVV10 in our DFT code (PAW, 480 eV, dipole correction) relaxed up to 6 Å on each side of the interface, and the same atoms of each slab alone, for up to three pairs of endings. The values are those of the pair with the highest work of separation less the cost of its two cuts, which is the potential's less what the bare slabs gain in DFT.", "check_against_measurements": {"summary": "The works were compared with published values for 30 pairs. The 6 pairs of solid elements, whose values rest on estimated surface energies, were 0.27 J/m² off (root mean square), but the 24 of a metal on a carbide, nitride or boride, mostly measured as liquid drops and then raised by 28% (the median by which the solid metals' calculated surface energies exceed their liquids' measured surface tensions), were 1.3 J/m² too high on average, and their differences hardly beat predicting none (1.15 against 1.26 J/m²). The work functions of 41 faces, nearly all of elements, were 0.31 eV off, and 0.11 eV too low on average. Works between other compounds, and the distance, are unchecked. About a fifth of the library was added after this comparison: most of its magnets, ordered alloys and semimetals, every crystal of over 24 atoms, and those with Pr, Nd or a noble gas.", "properties": {"work of separation": {"bar": "missed, with an error in a change of 1.18 J/m², against a bar of 0.45 and 1.44 for predicting no change", "least_change_taken_as_resolved": "1.45 J/m²"}, "contact potential": {"bar": "missed, with an error in a change of 0.41 eV, against a bar of 0.30 and 0.82 for predicting no change", "least_change_taken_as_resolved": "0.45 eV"}}}, "warnings": ["Nothing tests how far the two crystals would react in time, or whether this interface could be grown. Other faces, endings or oxygen contents can give very different values."], "caution": "Some of these results are doubtful; see the notes after them.", "substrate": {"formula": "CuAl2", "space_group": "I4/mcm", "lattice_lengths_A": [5.99, 5.99, 4.791], "face": "(101)", "cells_in_the_ending": 1, "outer_planes_before_relaxing": "Al, Cu at 0.3 Å, Al at 0.7 Å, Al at 1.9 Å", "on_the_relaxed_bare_face": "each element's outermost atom lies at a depth of 0.0 Å for Al and 0.3 Å for Cu", "bare_work_function_eV": 4.69}, "film": {"formula": "V3Sb", "space_group": "Pm-3n", "lattice_lengths_A": [4.899, 4.899, 4.899], "face": "(100)", "cells_in_the_ending": 1, "outer_planes_before_relaxing": "V, V₂Sb at 1.2 Å, V at 2.4 Å", "on_the_relaxed_bare_face": "each element's outermost atom lies at a depth of 0.0 Å for V and 0.9 Å for Sb", "note": "The lattice lengths are the unstrained crystal's, and the bare levels the strained film's.", "bare_work_function_eV": 3.67}, "fit": "4 cells of V₃Sb(100) on 4 of CuAl₂(101), with [010] along [1-1-1], in 91.9 Å² and 164 atoms; the film is strained by −0.6% and −3.7% in the plane and +1.3% along its normal", "values": {"work_of_separation_J_per_m2": 3.49, "shortest_distance_across_A": 2.47, "contact_potential_eV": -1.02}, "standard_errors": {}, "definitions": {"work_of_separation_J_per_m2": "The energy to part the interface into two relaxed slabs, with the film still strained.", "shortest_distance_across_A": "The shortest distance between an atom of the substrate and one of the film.", "contact_potential_eV": "The film's work function less the substrate's, on the bare faces that join."}, "search": ["the learned potential PET-MAD, with D3's dispersion, relaxed 32 placings of 2 pairs of endings, and has a work of separation of 3.78 J/m² for this one", "CuAl₂ ends, before relaxing and in one cell of its face, in Al, Cu at 0.3 Å, Al at 0.7 Å, Al at 1.9 Å", "V₃Sb ends, before relaxing and in one cell of its face, in V, V₂Sb at 1.2 Å, V at 2.4 Å"], "other_endings": ["in the same DFT with V₃Sb ending in V₂Sb, V at 1.2 Å, V₂Sb at 2.4 Å, which ranks 1.00 J/m² behind: contact potential −0.36 eV and work of separation 2.51 J/m², with a bare work function of 4.33 eV for V₃Sb and V–Cu nearest across (its joined cell's furthest atom, of Al, moved 0.86 Å)"], "bonding": "shortest distance across 2.47 Å (V–Al, the film's atom first); contacts within 1.17 times their covalent radii and 0.7 Å of both atoms' shortest: V–Al 32.6 per nm² at 2.47–3.17 Å, V–Cu 17.4 per nm² at 2.54–3.33 Å, Sb–Cu 3.3 per nm² at 2.62–2.76 Å, Sb–Al 4.4 per nm² at 2.76–2.99 Å", "structure": {"cell_A": [[4.866, 0.0, 0.0], [-0.149, 18.884, 0.0], [0.0, 0.0, 38.4]], "symbols": "Al Cu Al Al Cu Al Al Cu Al Al Cu Al Al Cu Al Al Cu Al Al Cu Al Al Cu Al Al Cu Al Al Cu Al Al Cu Al Al Cu Al Al Cu Al Al Cu Al Al Cu Al Al Cu Al Al Cu Al Al Cu Al Al Cu Al Al Cu Al Al Cu Al Al Cu Al Al Cu Al Al Cu Al Al Cu Al Al Cu Al Al Cu Al Al Cu Al V V Sb V V V Sb V V V Sb V V V Sb V V V Sb V V V Sb V V V Sb V V V Sb V V V Sb V V V Sb V V V Sb V V V Sb V V V Sb V V V Sb V V V Sb V V V Sb V V V Sb V V V Sb V V V Sb V V V Sb V", "substrate_atoms": 84, "positions_from_the_learned_potential_A": [[2.14, 3.75, 7.14], [1.77, 1.37, 7.33], [4.23, 1.98, 7.71], [4.15, 4.46, 8.9], [0.52, 0.36, 9.25], [1.7, 2.56, 9.61], [4.08, 1.95, 10.76], [0.47, 4.16, 11.13], [1.73, 0.11, 11.45], [1.69, 2.53, 12.64], [4.13, 3.22, 12.98], [4.21, 0.7, 13.32], [1.69, 0.09, 14.51], [2.92, 2.3, 14.9], [0.48, 2.99, 15.22], [4.18, 0.66, 16.38], [1.66, 1.27, 16.71], [2.67, 3.58, 17.22], [0.49, 2.46, 18.68], [0.53, 0.05, 18.76], [2.96, 1.11, 18.77], [3.32, 8.47, 7.14], [2.95, 6.09, 7.33], [0.54, 6.7, 7.71], [0.47, 9.18, 8.9], [1.69, 5.09, 9.25], [2.88, 7.28, 9.61], [0.39, 6.67, 10.76], [1.65, 8.88, 11.13], [2.9, 4.83, 11.45], [2.87, 7.25, 12.64], [0.44, 7.94, 12.98], [0.52, 5.42, 13.32], [2.87, 4.78, 14.48], [3.98, 7.03, 14.88], [1.51, 7.78, 15.21], [0.09, 5.39, 16.46], [2.47, 6.03, 16.6], [3.55, 8.29, 17.24], [0.97, 7.32, 18.54], [0.86, 4.87, 18.83], [3.38, 5.88, 18.79], [4.5, 13.19, 7.14], [4.13, 10.81, 7.33], [1.72, 11.42, 7.71], [1.65, 13.9, 8.9], [2.87, 9.81, 9.25], [4.06, 12.0, 9.61], [1.57, 11.39, 10.76], [2.83, 13.6, 11.13], [4.08, 9.55, 11.45], [4.05, 11.97, 12.64], [1.62, 12.67, 12.98], [1.7, 10.14, 13.32], [4.04, 9.5, 14.52], [0.46, 11.67, 14.81], [2.93, 12.23, 15.08], [1.69, 10.16, 16.54], [4.18, 10.67, 16.7], [0.96, 13.01, 16.8], [3.38, 12.74, 17.69], [2.91, 10.52, 18.8], [0.49, 11.23, 18.91], [0.81, 17.91, 7.14], [0.45, 15.53, 7.33], [2.9, 16.14, 7.71], [2.82, 18.62, 8.9], [4.05, 14.53, 9.25], [0.37, 16.72, 9.61], [2.75, 16.12, 10.76], [4.01, 18.32, 11.13], [0.4, 14.28, 11.45], [0.37, 16.7, 12.64], [2.8, 17.39, 12.98], [2.88, 14.86, 13.32], [0.38, 14.28, 14.42], [1.65, 16.49, 14.85], [4.14, 17.19, 15.19], [3.01, 14.85, 16.05], [0.52, 15.42, 16.67], [2.06, 17.61, 17.18], [0.16, 16.5, 18.83], [0.26, 14.06, 18.91], [2.61, 15.2, 18.71], [4.07, 10.66, 30.84], [1.76, 10.68, 30.84], [0.5, 8.31, 31.26], [2.94, 8.32, 29.88], [0.49, 9.48, 28.63], [0.52, 7.15, 28.62], [2.92, 10.68, 28.48], [2.94, 8.31, 27.3], [4.11, 10.67, 26.09], [1.73, 10.68, 26.09], [0.51, 8.31, 26.09], [2.95, 8.31, 24.89], [0.49, 9.48, 23.64], [0.55, 7.15, 23.61], [2.91, 10.67, 23.66], [3.03, 8.32, 22.34], [4.07, 10.63, 21.22], [1.78, 10.72, 21.18], [0.62, 8.35, 21.14], [3.1, 8.26, 19.93], [4.11, 5.94, 30.84], [1.8, 5.96, 30.84], [0.54, 3.59, 31.26], [2.98, 3.59, 29.88], [0.53, 4.75, 28.63], [0.56, 2.43, 28.62], [2.96, 5.95, 28.48], [2.98, 3.59, 27.3], [4.15, 5.95, 26.09], [1.77, 5.96, 26.09], [0.54, 3.59, 26.09], [2.99, 3.6, 24.87], [0.56, 4.78, 23.65], [0.57, 2.42, 23.63], [2.99, 5.96, 23.62], [3.05, 3.6, 22.33], [4.25, 5.98, 21.19], [1.97, 6.0, 21.06], [0.63, 3.64, 21.21], [3.06, 3.52, 19.89], [4.15, 1.22, 30.84], [1.84, 1.24, 30.84], [0.43, 17.75, 31.26], [2.86, 17.76, 29.88], [0.57, 0.03, 28.63], [0.45, 16.59, 28.62], [3.0, 1.23, 28.48], [2.87, 17.76, 27.3], [4.18, 1.23, 26.09], [1.81, 1.24, 26.09], [0.43, 17.76, 26.09], [2.86, 17.77, 24.87], [0.56, 0.06, 23.65], [0.41, 16.59, 23.64], [3.0, 1.24, 23.61], [2.82, 17.76, 22.32], [4.15, 1.28, 21.09], [1.84, 1.25, 21.12], [0.37, 17.79, 21.22], [2.77, 17.62, 19.87], [4.04, 15.39, 30.84], [1.73, 15.4, 30.84], [0.47, 13.03, 31.26], [2.9, 13.04, 29.88], [0.45, 14.2, 28.63], [0.48, 11.87, 28.62], [2.88, 15.4, 28.48], [2.9, 13.03, 27.3], [4.07, 15.39, 26.09], [1.7, 15.4, 26.09], [0.47, 13.04, 26.09], [2.89, 13.04, 24.9], [0.42, 14.23, 23.67], [0.47, 11.85, 23.68], [2.85, 15.41, 23.62], [2.81, 13.03, 22.39], [3.91, 15.4, 21.1], [1.62, 15.39, 21.14], [0.35, 13.03, 21.27], [2.75, 12.91, 20.08]], "relaxed_positions_A": [[2.14, 3.75, 7.14], [1.77, 1.37, 7.33], [4.23, 1.98, 7.71], [4.15, 4.46, 8.9], [0.52, 0.36, 9.25], [1.7, 2.56, 9.61], [4.08, 1.95, 10.76], [0.47, 4.16, 11.13], [1.73, 0.11, 11.45], [1.69, 2.53, 12.64], [4.13, 3.22, 12.98], [4.21, 0.7, 13.32], [1.7, 0.11, 14.5], [2.92, 2.31, 14.91], [0.48, 3.02, 15.23], [4.18, 0.65, 16.36], [1.66, 1.26, 16.71], [2.74, 3.56, 17.21], [0.5, 2.5, 18.66], [0.55, 0.1, 18.77], [2.98, 1.12, 18.77], [3.32, 8.47, 7.14], [2.95, 6.09, 7.33], [0.54, 6.7, 7.71], [0.47, 9.18, 8.9], [1.69, 5.09, 9.25], [2.88, 7.28, 9.61], [0.39, 6.67, 10.76], [1.65, 8.88, 11.13], [2.9, 4.83, 11.45], [2.87, 7.25, 12.64], [0.44, 7.94, 12.98], [0.52, 5.42, 13.32], [2.85, 4.8, 14.49], [4.0, 7.04, 14.88], [1.55, 7.79, 15.2], [0.15, 5.42, 16.44], [2.51, 6.05, 16.62], [3.62, 8.29, 17.26], [1.03, 7.35, 18.56], [1.0, 4.91, 18.79], [3.48, 5.87, 18.79], [4.5, 13.19, 7.14], [4.13, 10.81, 7.33], [1.72, 11.42, 7.71], [1.65, 13.9, 8.9], [2.87, 9.81, 9.25], [4.06, 12.0, 9.61], [1.57, 11.39, 10.76], [2.83, 13.6, 11.13], [4.08, 9.55, 11.45], [4.05, 11.97, 12.64], [1.62, 12.67, 12.98], [1.7, 10.14, 13.32], [4.04, 9.51, 14.52], [0.47, 11.69, 14.8], [2.93, 12.29, 15.08], [1.73, 10.18, 16.5], [4.22, 10.69, 16.7], [0.88, 13.04, 16.8], [3.29, 12.69, 17.7], [2.9, 10.47, 18.81], [0.49, 11.22, 18.92], [0.81, 17.91, 7.14], [0.45, 15.53, 7.33], [2.9, 16.14, 7.71], [2.82, 18.62, 8.9], [4.05, 14.53, 9.25], [0.37, 16.72, 9.61], [2.75, 16.12, 10.76], [4.01, 18.32, 11.13], [0.4, 14.28, 11.45], [0.37, 16.7, 12.64], [2.8, 17.39, 12.98], [2.88, 14.86, 13.32], [0.4, 14.31, 14.43], [1.65, 16.51, 14.84], [4.14, 17.19, 15.18], [3.04, 14.87, 16.09], [0.58, 15.46, 16.68], [2.1, 17.61, 17.18], [0.11, 16.55, 18.8], [0.15, 14.12, 18.89], [2.54, 15.22, 18.73], [4.08, 10.69, 30.91], [1.77, 10.7, 30.9], [0.51, 8.34, 31.33], [2.95, 8.34, 29.95], [0.5, 9.5, 28.69], [0.53, 7.18, 28.69], [2.93, 10.7, 28.55], [2.95, 8.34, 27.37], [4.12, 10.7, 26.16], [1.74, 10.71, 26.16], [0.51, 8.34, 26.16], [2.96, 8.33, 24.94], [0.51, 9.49, 23.7], [0.58, 7.18, 23.67], [2.92, 10.7, 23.71], [3.08, 8.35, 22.37], [4.08, 10.62, 21.26], [1.77, 10.78, 21.24], [0.7, 8.38, 21.18], [3.2, 8.23, 19.97], [4.12, 5.97, 30.91], [1.81, 5.98, 30.9], [0.55, 3.62, 31.33], [2.98, 3.62, 29.95], [0.54, 4.78, 28.69], [0.57, 2.46, 28.69], [2.97, 5.98, 28.55], [2.98, 3.62, 27.37], [4.15, 5.98, 26.16], [1.78, 5.99, 26.16], [0.55, 3.62, 26.16], [3.0, 3.62, 24.92], [0.58, 4.79, 23.7], [0.58, 2.46, 23.68], [3.01, 5.98, 23.67], [3.05, 3.63, 22.36], [4.3, 6.02, 21.21], [1.99, 6.0, 21.09], [0.63, 3.66, 21.23], [3.06, 3.51, 19.93], [4.16, 1.25, 30.91], [1.85, 1.26, 30.9], [0.44, 17.78, 31.33], [2.87, 17.78, 29.95], [0.57, 0.06, 28.69], [0.45, 16.62, 28.69], [3.0, 1.26, 28.55], [2.87, 17.78, 27.37], [4.19, 1.25, 26.16], [1.82, 1.27, 26.16], [0.44, 17.78, 26.16], [2.86, 17.79, 24.92], [0.57, 0.06, 23.7], [0.41, 16.62, 23.69], [3.01, 1.26, 23.65], [2.8, 17.78, 22.35], [4.17, 1.31, 21.11], [1.85, 1.26, 21.13], [0.36, 17.81, 21.24], [2.76, 17.64, 19.9], [4.04, 15.41, 30.91], [1.74, 15.43, 30.9], [0.47, 13.06, 31.33], [2.91, 13.06, 29.95], [0.46, 14.22, 28.69], [0.49, 11.9, 28.69], [2.89, 15.42, 28.55], [2.91, 13.06, 27.37], [4.08, 15.42, 26.16], [1.7, 15.43, 26.16], [0.48, 13.06, 26.16], [2.9, 13.07, 24.95], [0.41, 14.23, 23.72], [0.48, 11.89, 23.72], [2.84, 15.43, 23.67], [2.81, 13.05, 22.42], [3.9, 15.43, 21.11], [1.59, 15.42, 21.17], [0.33, 13.05, 21.28], [2.72, 12.9, 20.09]], "largest_force_eV_per_A": 0.03}, "notes_on_the_results": {"warnings": ["The joined cell has rearranged, moving an atom of Al in CuAl₂ by 1.2 Å, and another search could end elsewhere."]}, "run_times": ["structure search with the learned potential PET-MAD and D3 (164 atoms): 511 s on 16 vCPUs (AMD EPYC).", "r²SCAN+rVV10 relaxation of a slab in our DFT code, 5 runs (80 to 164 atoms): 120 to 678 s each on 16 vCPUs (AMD EPYC, Intel Xeon).", "r²SCAN+rVV10 single point of a slab in our DFT code, 5 runs (80 to 164 atoms): 84 to 387 s each on 16 vCPUs (AMD EPYC)."]}